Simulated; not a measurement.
{"formula": "PdSO4", "space_group": "C2/c", "property": "point defect", "of": {"defect": "interstitial Pd"}, "method": {"name": "HSE06 supercell at one k-point, with the atoms held where r²SCAN left them after a search in PBEsol, and corrected for its size", "program": "VASP 6.6.1, with our DFT code for the band gap and the permittivities, and pydefect 0.10.1 for the correction", "known_error": "This sort of defect wasn't checked systematically, but donors' levels deeper than 0.1 eV were 0.3 eV from measured ones on average, and anion vacancies' 0.5 eV."}, "notes": ["Charges from +4 to −2 were calculated, in a supercell of 48 atoms whose images lie 9.6 Å apart. There, at one mean-value k-point, away from Γ, VASP relaxed 21 defect structures with PBEsol, and then, with r²SCAN, the best at each charge that the defect held. A relaxation stops, often at its first step in the second functional, once it is predicted to gain under 4 meV more in the first or 8 meV in the second, and that gain is counted. One that runs out of steps may have up to 50 meV left. The size correction (after Kumagai and Oba) uses a static permittivity of 5.1 to 6.4 by axis.", "VASP then ran HSE06 on four of the defect's structures and on the perfect cell, with the atoms held. Those are the states that were stable in r²SCAN or might become so, with any other spin that lay lowest in PBEsol but that neither of the two could hold, and the hybrid hasn't tested any other charge. The valence-band top is the perfect cell's highest level, moved by r²SCAN's step from its k-point to the true top, and the gap of 3.2 eV is HSE06's by our DFT code.", "Where Pd has a partly filled d or f shell, its levels are less sure, since its structures and spins come from semilocal functionals, and a hybrid too can misplace such a shell.", "Each charge's spin was chosen at a k-point that splits degenerate levels, and in PBEsol unless another came close there, so a higher one may be the true one. Only its likeliest places were calculated, so a lower one may have been missed. Only the nearest neighbours are listed, so longer bonds may be left out.", "In such a compound of Pd, HSE06's gap may be too wide as well as too narrow, and the levels' depths err with it.", "The remaining notes are on the crystal's structure and ground state.", "In our tests on compounds of Rh, Ir, Pd, Pt or Au with oxygen or a halogen, the gap in r²SCAN was typically 30 to 50% narrower than HSE06's, which may itself be too wide."], "caution": "Some of these results are doubtful; see the notes after them.", "structure": {"cell": {"a": 7.471, "b": 6.02, "c": 7.691, "beta": 99.67}, "sites": [["Pd", "4c", 0.25, 0.25, 0], ["S", "4e", 0, 0.0779, 0.25], ["O", "8f", 0.0135, 0.2173, 0.0932], ["O", "8f", 0.1682, 0.0577, 0.7856]], "relaxed_in": "r²SCAN", "starting_structure": "a calculated one from the Materials Project"}, "values": {"host_band_gap_eV": 3.15, "stable_charges": [1, 0, -1], "transition_levels": [{"charges": "+1/0", "above_valence_band_eV": 1.94, "below_conduction_band_eV": 1.21}, {"charges": "0/-1", "above_valence_band_eV": 2.58, "below_conduction_band_eV": 0.58}]}, "ground_state": {"method": "r²SCAN", "program": "our DFT code", "energy_above_hull_meV_per_atom": 9, "magnetic_order": "none"}, "notes_on_the_results": {"notes": ["As the Fermi level rises through the gap, the defect's charge goes from +1 to 0, then −1. (+1/0) lies 1.94 eV above the valence-band top and 1.21 eV below the conduction-band bottom. (0/−1) lies 2.58 eV above the valence-band top and 0.58 eV below the conduction-band bottom.", "Counting from the valence-band top, the study from r²SCAN's energies, in the same gap, has (+2/+1) at 0.15 eV; (+1/0) at 1.84 eV; (0/−1) at 2.31 eV.", "At a charge of +1, with one unpaired electron and 87% of the atoms' spin on one Pd, it has 4 O at 2.22 to 2.51 Å. At a charge of 0, with two unpaired electrons and 88% of the atoms' spin on two Pd, it has 4 O at 2.27 to 2.69 Å and 1 Pd at 2.57 Å. At a charge of −1, with five unpaired electrons and 84% of the atoms' spin on four Pd, it has 4 O at 2.23 to 2.49 Å and 1 Pd at 2.71 Å.", "In r²SCAN another spin lay about as low at a charge of 0 and −1. The hybrid may not have been run with that spin, so such a charge may be more stable than it seems here.", "The remaining notes are on the crystal's structure and ground state.", "The crystal lies 9 meV per atom above another structure of this formula, one from OQMD in space group P4_2/m."]}, "run_times": {"this_property": ["Our DFT code, r²SCAN single point (12 atoms, 63 k-points): 6 s on 4 vCPUs (Intel Xeon Platinum 8488C).", "Our DFT code, HSE06 single point (12 atoms, 108 k-points): 41 s on 16 vCPUs (Intel Xeon).", "Our DFT code, r²SCAN single point with band energies (12 atoms, 108 k-points, bands at 4 k-points): 6 s on 4 vCPUs (AMD EPYC 9R45).", "Our DFT code, r²SCAN DFPT Γ-point phonons, permittivity and Born charges with their ground state (12 atoms, 147 k-points, further k-points of its own for the field's response): 6.8 min on 4 vCPUs (AMD EPYC 7R43).", "pydefect, finite-size charge corrections, 25 runs: 1 to 4 s each on 4 vCPUs, summing to 60 s.", "Its runs, timed or not, include those on the perfect crystal, and the semilocal search for the defect's structures."]}}